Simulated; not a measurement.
{"formula": "V2TeSe3", "space_group": "Pm", "property": "plasma frequency and Fermi velocity", "method": {"name": "r²SCAN+rVV10", "program": "The DFT code and BoltzTraP2 26.3.1", "known_error": "In our tests on 28 metals, its plasma frequencies missed the measured ones by 13% in the median and were mostly too high, most of all in the magnets Fe and FeSn, at 1.7 and 2.6 times the measured."}, "notes": ["BoltzTraP2 interpolated the bands from 428 irreducible k-points. The sums over the Fermi surface are at 300 K, without spin–orbit coupling. The plasma frequency is Drude's, unscreened. All electrons are taken to have one mean free path λ, which isn't calculated. Correlations that make electrons heavier are left out.", "These are the figures of the magnetic order that is given, and can change much with that order.", "The remaining notes are on the crystal's structure and ground state.", "Without a U, r²SCAN+rVV10 can turn an insulating sulfide or selenide with moments into a metal, as r²SCAN did GaV₄S₈ in our tests, though most such metals had no gap in HSE06 either.", "r²SCAN+rVV10 can give a metal moments that are too large, or that the real one lacks, and can choose the wrong order."], "caution": "The crystal's structure or ground state is in some doubt; see the notes after the results.", "values": {"plasma_frequency_eV": 2.3, "rms_fermi_velocity_1e5_m_per_s": 3.31, "resistivity_times_mean_free_path_1e-16_ohm_m2": 35.9, "lowest_plasma_frequency_eV": 1.48, "highest_plasma_frequency_eV": 3.1, "resistivity_times_mean_free_path_along_best_axis_1e-16_ohm_m2": 22.9, "resistivity_times_mean_free_path_along_worst_axis_1e-16_ohm_m2": 70.5, "spin_polarisation_of_current_percent": -26}, "structure": {"cell": {"a": 6.281, "b": 3.393, "c": 6.144, "beta": 89.83}, "sites": [["V", "1a", 0, 0, 0], ["V", "1b", 0.4256, 0.5, 0.0067], ["Te", "1a", 0.6451, 0, 0.7304], ["Se", "1a", 0.2946, 0, 0.2625], ["Se", "1b", 0.1368, 0.5, 0.7395], ["Se", "1b", 0.7861, 0.5, 0.2044]], "relaxed_in": "r²SCAN+rVV10", "starting_structure": "a calculated one from the Open Quantum Materials Database"}, "ground_state": {"method": "r²SCAN+rVV10", "program": "dft", "energy_above_hull_meV_per_atom": 74, "magnetic_order": "ferromagnetic", "kind_of_order_is_decided_in_this_method": false}, "notes_on_the_results": {"notes": ["The plasma frequency is 3.10 eV along b, 2.01 at 20° from a and 1.48 at 20° from the normal to the ab plane, with a root mean square of 2.30.", "The resistivity times λ is 22.9 × 10⁻¹⁶ Ω m² along b, 38.9 at 16° from a and 70.5 at 16° from the normal to the ab plane, with a harmonic mean of 35.9.", "The mean plasma frequency is 1.40 eV for the majority spin and 1.82 eV for the minority spin, which add in squares. In these sums the two spins have 0.31 and 0.09 states per eV and atom, with root-mean-square velocities of 2.31 and 5.43 × 10⁵ m/s. With one relaxation time, the current's spin polarisation is 26%, in favour of the minority spin.", "The remaining notes are on the crystal's structure and ground state.", "The magnetic order is undecided, since the lowest states are too close to rank with confidence."]}, "run_times": {"this_property": ["r²SCAN+rVV10 single point with band energies, 3 runs (6 atoms, 660 k-points, spin-polarised): from 27 s (bands at 168 k-points) to 28 s (bands at 428 k-points) on 16 vCPUs (AMD EPYC), summing to 82 s.", "BoltzTraP2, band interpolation and Boltzmann transport, 2 runs (6 atoms, 7 bands): 5 s (168 irreducible k-points) and 5 s (428 irreducible k-points) on 4 vCPUs (Intel Xeon).", "Together these used 23 vCPU-minutes."]}}